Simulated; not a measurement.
{"formula": "Cs2LiAlP2", "space_group": "Ibam", "property": "one free layer's structure and bands, and the energy to peel it off the crystal", "method": {"name": "r²SCAN+rVV10, with HSE06 for the gap that is marked so", "program": "dft", "known_error": "In our tests its exfoliation energies lay within the wide scatter of measurements for three crystals and 35% under the one measurement for a fourth, the gaps of 11 monolayers were on average a fifth narrower than tunnelling spectra give on a substrate (which itself narrows them), and the ionisation energies of three dichalcogenides were within 0.15 eV of the usual values on a substrate, so that with the narrow gaps their affinities came out 0.4 to 0.6 eV too large, while wide-gap BN's ionisation energy was 1.5 eV too small. Those tests were all without HSE06."}, "notes": ["X lies along the layer's a, and Y along its b.", "The layer's values leave out spin–orbit coupling.", "The layer was relaxed with about 14 Å of vacuum between its images, keeping its symmetry, and wasn't tested for distortions or unstable vibrations. Its cell is converged to about 0.3% by its stress, with any steps made between relaxations in fixed cells.", "The space group and the ground state are the bulk crystal's, as are the sizes of the errors in the later notes, though their warnings about the method hold for the layer too.", "The remaining notes are on the crystal's structure and ground state.", "The gap in r²SCAN+rVV10 is typically 20 to 30% too narrow, by our tests."], "caution": "Some of these results are doubtful; see the notes after them.", "values": {"exfoliation_energy_meV_per_Å2": 19.5, "exfoliation_energy_meV_per_atom": 63, "layer_band_gap_eV": 0.34, "layer_gap_is_direct": false, "layer_least_direct_gap_eV": 0.52, "layer_valence_top_at": "Y", "layer_conduction_bottom_at": "Γ", "layer_band_gap_hse06_eV": 0.56, "layer_ionisation_energy_eV": 1.22, "layer_electron_affinity_eV": 0.88, "layer_magnetic_order": "none", "layer_thickness_between_outermost_nuclei_Å": 5.92, "layer_strain_when_freed_percent": {"least": -1.6, "greatest": -1.1}, "layer_spacing_in_the_crystal_Å": 8.24, "shortest_contact_between_layers_Å": 3.97}, "structure": {"free_layer": {"layer_group_in_its_standard_setting": "pmaa", "cell": {"a": 6.099, "b": 6.176, "gamma": 90.0}, "columns": ["element", "x", "y", "height_Å"], "atoms": [["Cs", 0.0, 0.2311, -2.962], ["Cs", 0.5, 0.7689, -2.962], ["Cs", 0.0, 0.7689, 2.962], ["Cs", 0.5, 0.2311, 2.962], ["Li", 0.25, 0.0, 0.0], ["Li", 0.75, 0.0, 0.0], ["Al", 0.25, 0.5, 0.0], ["Al", 0.75, 0.5, 0.0], ["P", 0.0, 0.7214, -1.282], ["P", 0.5, 0.2786, -1.282], ["P", 0.0, 0.2786, 1.282], ["P", 0.5, 0.7214, 1.282]], "relaxed_in": "r²SCAN+rVV10"}, "bulk_crystal": {"cell": {"a": 6.274, "b": 16.487, "c": 6.168}, "sites": [["Cs", "8j", 0.2243, 0.1748, 0], ["Li", "4a", 0, 0, 0.25], ["Al", "4b", 0.5, 0, 0.25], ["P", "8j", 0.2186, 0.4229, 0]], "relaxed_in": "r²SCAN+rVV10", "starting_structure": "a calculated one, made by putting other elements into a structure from the Materials Project or the Crystallography Open Database and relaxing it with the learned potential PET-OMat"}}, "ground_state": {"method": "r²SCAN+rVV10", "program": "dft", "energy_above_hull_meV_per_atom": 0, "magnetic_order": "none"}, "notes_on_the_results": {"notes": ["Those differ slightly, which adds to the error of any difference between the runs, and can by itself fail a check.", "The free layer's ionisation energy lies outside the usual range, so it may be wrong.", "Where the edges lie is less sure than the gap, since other valleys may come close.", "In HSE06, by the DFT code, at the same positions and without spin–orbit coupling, the layer's gap is 0.56 eV, indirect by 0.17 eV. The crystal's gap in HSE06 is 2.24 eV.", "The lowest empty level lies so near the vacuum's that it may be a diffuse state, which spreads out from the layer's faces. Its depth, and so the gap and the affinity, can depend much on the functional.", "The shortest contact between the crystal's layers is Cs–Cs, which may be partly a chemical bond, unlike those in the van der Waals crystals of our tests."]}, "run_times": {"this_property": ["r²SCAN+rVV10 single point, 6 runs (12 atoms): from 8 s (4×4×4 k-mesh) to 14 s (16 k-points, cell with vacuum) on 4 vCPUs (AMD EPYC), summing to 64 s.", "r²SCAN+rVV10 relaxation in a fixed cell, 3 runs (12 atoms, 16 k-points, cell with vacuum): from 8 s (4 steps) to 13 s (5 steps) on 16 vCPUs (AMD EPYC), summing to 33 s.", "r²SCAN+rVV10 relaxation in a fixed cell (12 atoms, 16 k-points, cell with vacuum, 4 steps): 38 s on 16 vCPUs (AMD EPYC).", "r²SCAN+rVV10 single point (12 atoms, 25 k-points, cell with vacuum): 34 s on 4 vCPUs (AMD EPYC).", "r²SCAN+rVV10 single point with band energies (12 atoms, 25 k-points, bands at 42 k-points, cell with vacuum): 17 s on 16 vCPUs (AMD EPYC).", "r²SCAN+rVV10 single point with band energies (12 atoms, 25 k-points, bands at 9 k-points, cell with vacuum): 26 s on 4 vCPUs (AMD EPYC).", "HSE06 single point with band energies (12 atoms, 18 k-points, bands at 2 k-points): 17 s on 32 vCPUs (AMD EPYC).", "HSE06 single point with band energies (12 atoms, 32 k-points, bands at 2 k-points): 18 s on 16 vCPUs (AMD EPYC).", "Together these used 46 vCPU-minutes."]}}